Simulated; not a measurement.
{"formula": "HfMo2", "space_group": "Fd-3m", "property": "thermal expansion", "method": {"name": "the quasi-harmonic approximation to first order (Grüneisen's relation), by finite displacements in r²SCAN", "program": "The DFT code for the forces and stresses, with our own scripts for the phonons and their sums", "known_error": "In our test of r²SCAN on 24 metals, mostly elements, the mean coefficient near 300 K was typically 10% from the measured one, and nine in ten were within 27%."}, "notes": ["The phonons are frozen waves at 3 special wavevectors, in supercells of up to 24 atoms, with the crystal pulled and pushed by up to 0.8%.", "The modes and the stiffness are kept as at 0 K, so above 300 K a real crystal's coefficient usually rises further than these do.", "The full quasi-harmonic approximation, which lets the crystal soften as it swells and here, as a simplification, takes each frequency as a straight line in the strain, is no surer than the first order.", "In our test, a finer set of wavevectors typically moved the Grüneisen parameter of a group of modes by under 0.1, but by up to 0.4, and its mean frequency by up to 6%.", "The listed modes are at the volume of 0 K, and their Grüneisen parameters are for pressure from all sides. A single mode's is less sure than a group's, above all at a low frequency.", "Left out are defects, melting and other changes of phase, and any anharmonicity beyond the modes' shift with strain.", "A mean coefficient is over the directions, and at one temperature unless a range is named. The bulk moduli are Reuss's bound. Those at 0 and 300 K are the static lattice's at those temperatures' volumes, so they have only the softening that comes from swelling. The modes are grouped by frequency, and their Grüneisen parameters are weighted by heat capacity. Those, the thermal pressures and any compliances are at the volume of 0 K with zero-point motion, and the mean coefficient is the thermal pressure over three times the modulus there.", "Wavevectors q are in the reciprocal axes of the conventional cell.", "The values leave out spin–orbit coupling."], "structure": {"origin_choice": 2, "cell": {"a": 7.551}, "sites": [["Hf", "8a", 0.125, 0.125, 0.125], ["Mo", "16d", 0.5, 0.5, 0.5]], "relaxed_in": "r²SCAN", "starting_structure": "a measured one from the Crystallography Open Database"}, "values": {"mean_linear_expansion_at_300_K_1e-6_per_K": 5.0, "mean_linear_expansion_by_temperature_1e-6_per_K": {"100 K": 3.3, "200 K": 4.7, "300 K": 5.0, "400 K": 5.2, "500 K": 5.3, "700 K": 5.3, "1000 K": 5.4, "1300 K": 5.4}, "mean_linear_expansion_from_300_to_1000_K_1e-6_per_K": 5.3, "fully_quasi_harmonic_expansion_at_300_K_1e-6_per_K": 5.1, "mean_gruneisen_parameter_at_300_K": 1.4, "mean_frequency_by_third_of_the_modes_cm-1": {"lowest": 107, "middle": 167, "highest": 229}, "gruneisen_parameter_by_third_of_the_modes": {"lowest": 1.3, "middle": 1.3, "highest": 1.7}, "part_of_mean_expansion_by_third_of_the_modes_1e-6_per_K": {"lowest": 1.6, "middle": 1.5, "highest": 1.9}, "thermal_pressure_at_300_K_MPa_per_K": 3.1, "zero_point_swelling_percent_of_volume": 0.2, "volume_at_300_K_Å3_per_atom": 18.03, "density_at_300_K_g_per_cm3": 11.37, "static_bulk_modulus_GPa": 206, "bulk_modulus_at_0_K_GPa": 205, "bulk_modulus_at_300_K_GPa": 203, "heat_capacity_at_constant_pressure_at_300_K_J_per_K_mol_atoms": 24.0, "specific_heat_at_300_K_J_per_g_K": 0.195, "electrons_part_of_heat_capacity_J_per_K_mol_atoms": 0.4, "calculated_wavevectors": [{"at": "q = (1/2, 0, 0)", "percent_of_zone": 25.0, "modes_as_cm-1_and_gruneisen_parameter": [[57, 1.0], [57, 1.0], [97, 1.7], [132, 1.4], [132, 1.4], [132, 1.3], [149, 1.6], [149, 1.6], [149, 1.6], [187, 0.58], [187, 0.58], [188, 0.52], [201, 1.59], [212, 1.64], [225, 1.89], [225, 1.89], [249, 1.98], [310, 2.07]]}, {"at": "q = (1/2, 1/2, 0)", "percent_of_zone": 50.0, "modes_as_cm-1_and_gruneisen_parameter": [[74, 1.1], [79, 1.2], [111, 1.6], [123, 1.3], [126, 1.3], [132, 1.5], [133, 1.5], [146, 1.8], [167, 1.2], [186, 0.69], [186, 0.56], [187, 1.36], [194, 1.25], [201, 1.63], [219, 1.86], [223, 1.83], [239, 1.88], [297, 2.05]]}, {"at": "W", "percent_of_zone": 25.0, "modes_as_cm-1_and_gruneisen_parameter": [[106, 1.4], [106, 1.4], [111, 1.3], [111, 1.3], [115, 1.3], [115, 1.3], [134, 1.5], [134, 1.5], [179, 0.87], [179, 0.87], [185, 1.49], [185, 1.49], [185, 1.56], [185, 1.56], [213, 1.58], [213, 1.58], [258, 2.02], [258, 2.02]]}]}, "measured": ["Measured on HfMo2 (phase not stated): density 11.5 g/cm³ (approximate).", "Measured: volume 17.93 Å³/atom (diffraction).", "Measured: volume 17.97 Å³/atom (diffraction)."], "ground_state": {"method": "r²SCAN", "program": "dft", "energy_above_hull_meV_per_atom": 0, "magnetic_order": "none"}, "notes_on_the_results": {"notes": ["The wavevectors were chosen by the learned potentials PET-OMAD and PET-MAD, which give 4.9 and 6.9 × 10⁻⁶/K for the mean coefficient at 300 K, on structures that the potentials relaxed and DFT didn't. In our tests such a set typically missed a denser one's mean coefficient by 1%, and one time in ten by 4%.", "No mode at these wavevectors has a negative Grüneisen parameter.", "In DFT the crystal has no imaginary mode at the wavevectors that were calculated for these numbers, near the volume that zero-point motion gives it. The electrons are smeared by 0.25 eV, which can hide an instability that comes from states near the Fermi level. The crystal is stable throughout the zone in the learned potentials PET-OMAD, PET-MAD and PET-OMat, on structures that the potentials relaxed and DFT didn't.", "A separate calculation of its harmonic spectrum, by frozen waves, found no imaginary mode at its own wavevectors."]}, "run_times": {"this_property": ["The learned potential PET-OMAD, relaxation, and quasi-harmonic phonons in supercells (6-atom unit cell): 64 s on 4 vCPUs (AMD EPYC).", "The learned potential PET-MAD, relaxation, and quasi-harmonic phonons in supercells (6-atom unit cell): 84 s on 4 vCPUs (AMD EPYC).", "The learned potential PET-OMat, relaxation, and quasi-harmonic phonons in supercells (6-atom unit cell): 64 s on 4 vCPUs (AMD EPYC).", "r²SCAN single point, 6 runs (6 atoms, 9×9×9 k-mesh): 12 to 13 s each on 4 vCPUs (AMD EPYC), summing to 76 s.", "r²SCAN single point, 14 runs (24 atoms): from 32 s (72 k-points) to 49 s (60 k-points) on 16 vCPUs (AMD EPYC), summing to 9.2 min.", "Together these used 2.8 vCPU-hours."]}}